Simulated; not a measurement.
{"formula": "K5Na(S2O6)2Cl2", "space_group": "P4/mnc", "property": "point defect", "of": {"defect": "S vacancy"}, "method": {"name": "r²SCAN supercell at one k-point, searched from several starting structures in PBEsol, corrected for its size, and set against HSE06's band edges", "program": "VASP 6.6.1, with our DFT code for the band edges and the permittivity, and pydefect 0.10.1 for the correction"}, "notes": ["Charges from +2 to −4 were calculated, in a supercell of 96 atoms whose images lie 12.0 Å apart. There, at one mean-value k-point, away from Γ, VASP relaxed 24 defect structures with PBEsol, and then, with r²SCAN, the best at each charge that the defect held. A relaxation stops, often at its first step in the second functional, once it is predicted to gain under 4 meV more in the first or 8 meV in the second, and that gain is counted. One that runs out of steps may have up to 50 meV left. The size correction (after Kumagai and Oba) uses a static permittivity of 6.0 to 8.8 by axis.", "Only the nearest neighbours are listed, so longer bonds may be left out.", "The remaining notes are on the crystal's structure and ground state.", "The gap in r²SCAN is typically 20 to 30% too narrow, by our tests."], "caution": "Some of these results are doubtful; see the notes after them.", "values": {"stable_charges": null, "transition_levels": null, "formation_energy_with_fermi_level_at_valence_band_top_eV": null, "formation_energy_with_fermi_level_in_mid_gap_eV": null}, "structure": {"cell": {"a": 8.511, "c": 11.563}, "sites": [["K", "2a", 0, 0, 0], ["K", "8g", 0.1843, 0.6843, 0.25], ["Na", "2b", 0, 0, 0.5], ["S", "8h", 0.1039, 0.4288, 0], ["Cl", "4e", 0, 0, 0.2644], ["O", "8h", 0.2299, 0.5451, 0], ["O", "16i", 0.0926, 0.3355, 0.1058]], "relaxed_in": "r²SCAN", "starting_structure": "a calculated one from the Materials Project"}, "ground_state": {"method": "r²SCAN", "program": "our DFT code", "energy_above_hull_meV_per_atom": 18, "magnetic_order": "none"}, "notes_on_the_results": {"notes": ["The band edges are HSE06's, by our DFT code, 7.1 eV apart. Aligned by the mean electrostatic potential, HSE06's valence-band top lies 0.60 eV below r²SCAN's, and its conduction-band bottom 0.32 eV above r²SCAN's, whose gap is 6.20 eV with the supercell's settings. Unless it is said below, a deep level stays put while those edges move, so its depth changes by that edge's shift.", "The defect's levels aren't settled, since at a charge of −2 and −4 a run didn't finish or didn't settle, and at a charge of +2, +1 and 0 the whole cell rearranged. Started from the same rearrangement, the perfect supercell falls by 0.20 eV in PBEsol, so at the search's rough settings the crystal itself isn't stable.", "The study goes on without counting those runs of the defect, so none of the numbers below is settled. That leaves no calculated state at a charge of +1 and −4, though one there may be stable. It may lie far lower, so any formation energy below may be far too high, and any charge beyond those that were calculated is a guess. Started from the distortion around one of the defect's states, the perfect supercell falls by 0.13 eV in PBEsol, and each state's energy may hold a gain of that kind. As the Fermi level rises through the gap, the defect's charge goes from +2 to 0, then −1. (+2/0) isn't settled: at a charge of +1, a state that holds its electron may be missing. Whatever that state's energy, the charges +2 and 0 cross 0.41 eV above the valence-band top and 6.71 eV below the conduction-band bottom. The charge of 0 may not be stable at all, since the state at a charge of +1 may lie lower. (0/−1) lies 2.05 eV above the valence-band top and 5.07 eV below the conduction-band bottom.", "At a charge of −1, with one unpaired electron and 98% of the atoms' spin on two O, one Na atom nearby moves 1.5 Å towards the site, and then has 4 O at 2.24 to 2.42 Å, and 4 atoms have between them formed 1 O–O bond of 1.35 Å and 1 O–S bond of 1.48 Å. At a charge of 0, one O atom nearby moves 1.1 Å, and then has 1 S at 1.55 Å, while 2 other O atoms move 0.8 to 0.9 Å, and 4 atoms have between them formed 1 O–O bond of 1.29 Å and 1 O–S bond of 1.55 Å. At a charge of +2, one O atom nearby moves 1.2 Å, and then has 1 O at 1.29 Å, while 5 other O atoms move 0.7 to 0.9 Å, and 5 atoms have between them formed 2 O–O bonds of 1.29 Å and 1 O–S bond of 1.83 Å.", "Formation energy, not settled: 4.34 eV with the Fermi level in mid-gap (5.04 eV at the valence-band top and 0.78 eV at the conduction-band bottom), with a chemical potential, counted from the element at 0 K, of 0.00 eV for S, in equilibrium with elemental S, solid KCl from the Materials Project, solid K₂S₂O₇ from the Materials Project, solid K₃Na(SO₄)₂ from the Materials Project and solid KNaS₂O₇ from the Materials Project. By these energies the crystal can't form from Cl₂ and O₂ at 1000 K and 1 bar (−1.20 eV for Cl and −1.10 eV for O), so, of the growths that its competing phases allow, the one that needs the least of those gases is taken, whether or not it is the best. These energies put the crystal 18 meV per atom above its competing phases of other formulas, which is within the functional's error, so it is taken as level with them, which narrows the chemical potentials' range or fixes them.", "At a charge of 0 the defect can capture an electron from the conduction-band bottom, which frees 5.07 eV. Its luminescence isn't settled, since its levels aren't, so these numbers are only for information. The atoms then move, by 11.7 amu^½ Å in mass-weighted distance, and give 2.88 eV to phonons, so the emission peaks at 2.19 eV. Of that relaxation, 0.53 eV is the correction for the cell's size, mostly for the ions' polarisation beyond it. The motion and its forces are only those within the cell. By the forces that set off that motion, the phonons' mean energy is 68 meV, and so the Huang–Rhys factor is 42. That makes the band 1.05 eV wide at half its height in the cold, and 1.12 eV at 300 K. The two states' parabolas cross 0.42 eV up, which is the classical barrier to capture without light. Any error in HSE06's gap passes into these energies.", "At a charge of +2, +1, 0, −2 and −4 at least one starting structure didn't settle, or rearranged the whole cell, and is left out. At the higher charges, the vacancy's holes can bond the anions around it in many ways. So further starting structures brought those anions together, or moved one towards the empty site. The most promising new structures, if any, were also relaxed in r²SCAN, and count where it finds them clearly lower. A still lower one isn't ruled out.", "These further numbers aren't settled. States at a charge of +2, +1 and 0 aren't counted, since the whole cell rearranged. If they are counted, then by r²SCAN's own states, at +2, +1, 0, −1 and −2, (+2/0) lies 0.59 eV above the valence-band top, the metastable (+2/+1) lies 1.23 eV above the valence-band top, (0/−1) lies 2.24 eV above the valence-band top and the uncounted state at a charge of +1 misses being stable by 0.65 eV. A rearranged cell's energy may include the 0.20 eV that the perfect supercell gains too."], "on_the_method": {"known_error": "This sort of defect wasn't checked systematically, but donors' levels deeper than 0.1 eV were 0.4 eV from measured ones on average, and anion vacancies' 0.6 eV; formation energies were 0.5 eV off for Schottky and Frenkel pairs, nearly all in halides, and a like calculation of neutral oxygen vacancies was 0.8 eV off."}}, "run_times": {"this_property": ["Our DFT code, r²SCAN single point (48 atoms, 18 k-points): 25 s on 4 vCPUs (Intel Xeon).", "Our DFT code, HSE06 single point with band energies (48 atoms, 8 k-points, bands at 3 k-points): 2.5 min on 32 vCPUs (Intel Xeon).", "Our DFT code, r²SCAN single point with band energies (48 atoms, 32 k-points, bands at 4 k-points): 19 s on 16 vCPUs (Intel Xeon).", "Our DFT code, r²SCAN DFPT Γ-point phonons, permittivity and Born charges with their ground state (48 atoms, 18 k-points, further k-points of its own for the field's response): 5.8 min on 16 vCPUs (Intel Xeon).", "pydefect, finite-size charge corrections, 17 runs: 2 to 3 s each on 4 vCPUs, summing to 39 s.", "Its runs, timed or not, include those on the perfect crystal, and any on an element, but not those behind its hull of competing phases."]}}